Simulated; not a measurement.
{"material": "amorphous La₀.₉Be₀.₁O₁.₄₅ on 4H-SiC", "family": "amorphous insulators on GaN and silicon carbide", "design": {"channel": "4H-SiC", "host": "La", "guest": "Be", "share": 0.1, "nitrogen": 0}, "what": "one cell of amorphous La₀.₉Be₀.₁O₁.₄₅", "formula": "Be4La34O55", "method": "Quenched from the melt with the learned potential PET-MAD, which also gave the vibrations, and relaxed with its cell in r²SCAN (our DFT code). The gap with vibrations is from one snapshot, so its difference from the gap at rest is noisy. A gap is at Γ. It passes over one filled level for every 20 anions, and up to as many empty ones that are spread over fewer than ten atoms. The optical permittivity is from r²SCAN in VASP.", "check_against_measurements": {"summary": "Barriers for holes were compared with 18 photoemission values from three groups, mostly of simple oxides on GaN. A change of insulator within one group's values was 0.63 eV off, against 1.03 eV for predicting no change, but among the metal oxides alone it was hardly better than predicting no change. Barriers for electrons failed the same check (1.6 eV off, no better than no change), and oxynitrides, the interface's own dipole and the other properties are unchecked.", "properties": {"barrier for holes": {"bar": "missed, with an error in a change of 0.63 eV, where 0.5 was allowed and predicting no change gives 1.03", "least_change_taken_as_resolved": "0.65 eV"}}, "failed": {"barrier for electrons": "an error in a change of 1.63 eV, against a bar of 0.50 and 1.60 for predicting no change"}}, "known_limit": "Against 12 measured cases on GaN and SiC, ten of this method's conduction edges were within about 0.8 eV, as often high as low. MgO's was about 3 eV too low, and that of an oxide of Al and Ti 1.5 eV too high. So a change in the barrier for electrons between insulators was no better than predicting none.", "caveats": ["By our own rule, a cell is partly crystallised if its cations' strongest Bragg peak is over half a perfect crystal's. Glassy ones have 0.15 to 0.4 of it, and some lie between.", "The hybrid's gaps of these glasses can miss those of real films by about 2 eV either way. Silica's is 9.9 eV against a measured 8.9 (Afanas'ev and Stesmans, 2000), and MgO's barriers on GaN are 2.3 eV for holes and 0.1 for electrons, against a measured 1.2 and 2.8 (Supardan and colleagues, 2019)."], "quench_ps": 13.8, "partly_crystallised": false, "density_g_cm3": 6.156, "optical_permittivity_zz": 4.267, "gap_ev": {"r2scan": 3.91, "hse06": 4.935, "dielectric_dependent_pbe0": 5.536, "dielectric_dependent_pbe0_with_vibrations": 5.375}, "cations": {"Be": {"anions_around": 3.75, "median_bond_angstrom": 1.648}, "La": {"anions_around": 6.529, "median_bond_angstrom": 2.47}}, "largest_force_left_ev_angstrom": 0.029, "structure_from_learned_potential": {"lattice_angstrom": [[11.453, 0.0, 0.0], [0.0, 11.453, 0.0], [0.0, 0.0, 11.453]], "sites_fractional": [["O", 0.3338, 0.784, 0.1786], ["Be", 0.2732, 0.1676, 0.3688], ["La", 0.4354, 0.9269, 0.766], ["O", 0.4735, 0.566, 0.5911], ["O", 0.8859, 0.2411, 0.1103], ["La", 0.223, 0.1175, 0.6236], ["O", 0.3046, 0.3157, 0.6571], ["O", 0.1502, 0.5176, 0.5536], ["La", 0.5822, 0.1361, 0.5497], ["La", 0.5101, 0.6073, 0.784], ["La", 0.9035, 0.1595, 0.6286], ["La", 0.9593, 0.4385, 0.1525], ["La", 0.1337, 0.7137, 0.2289], ["O", 0.7193, 0.5677, 0.8557], ["O", 0.5557, 0.3858, 0.8372], ["La", 0.1188, 0.8592, 0.7686], ["La", 0.7381, 0.4251, 0.7044], ["La", 0.1165, 0.3888, 0.3966], ["O", 0.2535, 0.0752, 0.2581], ["O", 0.7372, 0.0537, 0.6706], ["O", 0.4336, 0.746, 0.4231], ["O", 0.6258, 0.9432, 0.899], ["O", 0.547, 0.3127, 0.4285], ["La", 0.5026, 0.2091, 0.2265], ["O", 0.9157, 0.3246, 0.3549], ["La", 0.9464, 0.6098, 0.5357], ["La", 0.2666, 0.0232, 0.0447], ["La", 0.385, 0.2643, 0.8459], ["O", 0.3149, 0.2949, 0.3289], ["O", 0.9315, 0.803, 0.8451], ["La", 0.2747, 0.7023, 0.5508], ["O", 0.9952, 0.8956, 0.2472], ["La", 0.8193, 0.6907, 0.2479], ["La", 0.922, 0.6076, 0.895], ["O", 0.6534, 0.2448, 0.0714], ["La", 0.0147, 0.9028, 0.4591], ["O", 0.1285, 0.6055, 0.8651], ["O", 0.1425, 0.182, 0.4377], ["La", 0.9471, 0.9011, 0.0402], ["O", 0.8889, 0.0877, 0.4133], ["O", 0.7477, 0.5446, 0.5318], ["O", 0.75, 0.8575, 0.1518], ["O", 0.5921, 0.949, 0.4581], ["La", 0.729, 0.9796, 0.317], ["La", 0.2875, 0.7039, 0.9707], ["O", 0.0671, 0.2402, 0.7293], ["O", 0.189, 0.8133, 0.3969], ["O", 0.1793, 0.5542, 0.0909], ["O", 0.9305, 0.5005, 0.7064], ["O", 0.7269, 0.1968, 0.284], ["La", 0.4415, 0.6238, 0.2515], ["O", 0.594, 0.7778, 0.7062], ["La", 0.9857, 0.2101, 0.9245], ["La", 0.0383, 0.1317, 0.2514], ["O", 0.4981, 0.6389, 0.0173], ["O", 0.3739, 0.1141, 0.462], ["O", 0.8155, 0.2666, 0.799], ["O", 0.7632, 0.2642, 0.5174], ["O", 0.6334, 0.6293, 0.3221], ["O", 0.3397, 0.7232, 0.7693], ["O", 0.0698, 0.0767, 0.0549], ["Be", 0.7607, 0.2293, 0.1527], ["La", 0.7647, 0.8844, 0.7649], ["O", 0.036, 0.0002, 0.6425], ["O", 0.4955, 0.4224, 0.1857], ["La", 0.6173, 0.7261, 0.5048], ["Be", 0.8308, 0.2179, 0.3933], ["La", 0.559, 0.8519, 0.0653], ["O", 0.5335, 0.9984, 0.2134], ["La", 0.7054, 0.4232, 0.3694], ["O", 0.2575, 0.4168, 0.9196], ["O", 0.3811, 0.2094, 0.0509], ["O", 0.5106, 0.129, 0.7395], ["La", 0.1349, 0.4312, 0.737], ["O", 0.0636, 0.7559, 0.6038], ["O", 0.7661, 0.4898, 0.1713], ["La", 0.6226, 0.4585, 0.0284], ["O", 0.2798, 0.5376, 0.3366], ["O", 0.1124, 0.3173, 0.2005], ["O", 0.2731, 0.071, 0.8305], ["La", 0.3772, 0.9313, 0.359], ["O", 0.9934, 0.5762, 0.3295], ["Be", 0.1467, 0.5001, 0.9637], ["O", 0.3947, 0.8871, 0.9559], ["O", 0.1447, 0.8511, 0.9862], ["La", 0.6768, 0.1448, 0.8829], ["O", 0.0239, 0.4229, 0.9557], ["O", 0.8584, 0.042, 0.9023], ["La", 0.2897, 0.3831, 0.1361], ["O", 0.285, 0.9109, 0.6215], ["O", 0.9471, 0.6783, 0.0915], ["La", 0.3874, 0.4053, 0.4938], ["O", 0.8307, 0.7926, 0.4411]]}, "structure_after_r2scan": {"lattice_angstrom": [[11.667, -0.166, -0.079], [-0.166, 11.419, -0.106], [-0.079, -0.106, 11.42]], "sites_fractional": [["O", 0.3454, 0.7865, 0.179], ["Be", 0.2769, 0.1583, 0.3663], ["La", 0.4338, 0.9227, 0.7616], ["O", 0.5269, 0.5318, 0.5962], ["O", 0.8881, 0.2373, 0.1175], ["La", 0.2207, 0.1145, 0.6241], ["O", 0.2975, 0.3185, 0.6579], ["O", 0.1395, 0.5172, 0.5568], ["La", 0.5811, 0.1319, 0.549], ["La", 0.519, 0.6069, 0.7838], ["La", 0.899, 0.1602, 0.6306], ["La", 0.9636, 0.4426, 0.1671], ["La", 0.1276, 0.7356, 0.2093], ["O", 0.7208, 0.5686, 0.856], ["O", 0.5584, 0.373, 0.8473], ["La", 0.1127, 0.8626, 0.7668], ["La", 0.7362, 0.428, 0.6958], ["La", 0.1337, 0.3779, 0.4045], ["O", 0.2589, 0.067, 0.2537], ["O", 0.7311, 0.0545, 0.6711], ["O", 0.4327, 0.7409, 0.4347], ["O", 0.6176, 0.9487, 0.899], ["O", 0.5498, 0.3016, 0.4224], ["La", 0.5039, 0.2077, 0.2237], ["O", 0.9252, 0.3355, 0.3662], ["La", 0.952, 0.6003, 0.5283], ["La", 0.2629, 0.0204, 0.0415], ["La", 0.3808, 0.2632, 0.8461], ["O", 0.3199, 0.2863, 0.3268], ["O", 0.9289, 0.8051, 0.842], ["La", 0.2629, 0.7003, 0.5425], ["O", 0.9937, 0.9087, 0.2436], ["La", 0.8159, 0.695, 0.2448], ["La", 0.9221, 0.6064, 0.8942], ["O", 0.6567, 0.2472, 0.0734], ["La", 0.0128, 0.9023, 0.4569], ["O", 0.1277, 0.6012, 0.8705], ["O", 0.148, 0.172, 0.4333], ["La", 0.941, 0.9056, 0.0361], ["O", 0.8909, 0.0955, 0.4134], ["O", 0.7582, 0.551, 0.5188], ["O", 0.7481, 0.8623, 0.1487], ["O", 0.5908, 0.9501, 0.453], ["La", 0.7305, 0.9845, 0.3171], ["La", 0.2915, 0.6981, 0.964], ["O", 0.0633, 0.2396, 0.7312], ["O", 0.1879, 0.8155, 0.3905], ["O", 0.185, 0.557, 0.0983], ["O", 0.9276, 0.4994, 0.7053], ["O", 0.7324, 0.2045, 0.2871], ["La", 0.4343, 0.6216, 0.2573], ["O", 0.5934, 0.7796, 0.7032], ["La", 0.9782, 0.2154, 0.9279], ["La", 0.037, 0.1309, 0.2483], ["O", 0.4966, 0.6387, 0.01], ["O", 0.3725, 0.1091, 0.4648], ["O", 0.8116, 0.2714, 0.7981], ["O", 0.7659, 0.2702, 0.5196], ["O", 0.6262, 0.6383, 0.3124], ["O", 0.3456, 0.706, 0.7597], ["O", 0.0694, 0.079, 0.0481], ["Be", 0.7631, 0.2324, 0.1555], ["La", 0.7604, 0.8896, 0.7716], ["O", 0.0318, 0.0003, 0.6424], ["O", 0.4935, 0.4236, 0.1855], ["La", 0.6227, 0.7265, 0.5022], ["Be", 0.8361, 0.2267, 0.3959], ["La", 0.5538, 0.8543, 0.0649], ["O", 0.5336, 0.0001, 0.2118], ["La", 0.7016, 0.4227, 0.3683], ["O", 0.248, 0.4108, 0.9247], ["O", 0.3788, 0.2098, 0.0493], ["O", 0.5025, 0.1287, 0.7354], ["La", 0.1316, 0.4312, 0.74], ["O", 0.0617, 0.7568, 0.6001], ["O", 0.77, 0.4863, 0.176], ["La", 0.6217, 0.4604, 0.0308], ["O", 0.2968, 0.5261, 0.3691], ["O", 0.1145, 0.3195, 0.2053], ["O", 0.2696, 0.0707, 0.8304], ["La", 0.3808, 0.927, 0.3554], ["O", 0.996, 0.6009, 0.3205], ["Be", 0.1426, 0.4986, 0.9716], ["O", 0.3888, 0.8839, 0.9494], ["O", 0.1431, 0.8422, 0.0025], ["La", 0.6702, 0.1538, 0.8801], ["O", 0.019, 0.4267, 0.9668], ["O", 0.8519, 0.0444, 0.9022], ["La", 0.2892, 0.377, 0.1351], ["O", 0.274, 0.9072, 0.6285], ["O", 0.941, 0.6874, 0.0873], ["La", 0.4009, 0.3958, 0.4985], ["O", 0.8235, 0.8071, 0.4311]]}, "run_times": ["r²SCAN and HSE06 on the channel's crystal in our DFT code (8 atoms): 8 s on 16 vCPUs (Intel Xeon).", "melt, quench and vibrations of the glass with PET-MAD, 6 runs (93 atoms): 639 to 1,946 s each on 4 vCPUs (AMD EPYC, Intel Xeon).", "r²SCAN relaxation of the glass in our DFT code, 6 runs (93 atoms): 213 to 962 s each on 16 vCPUs (AMD EPYC).", "levels of the glass in our DFT code, once with HSE06 and twice with dielectric-dependent PBE0, 6 runs (93 atoms): 287 to 859 s each on 16 vCPUs (AMD EPYC, Intel Xeon).", "melt and quench of the insulator on the channel with PET-MAD, 10 runs (268 atoms): 669 to 3,653 s each on 16 vCPUs (AMD EPYC, Intel Xeon).", "r²SCAN relaxation of the stack in our DFT code, 10 runs (364 atoms): 246 to 548 s each on 16 vCPUs (AMD EPYC, Intel Xeon)."]}